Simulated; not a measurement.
{"formula": "BiZnFeO5", "space_group": "P2_1/c", "property": "band gap", "method": {"name": "HSE06, without phonons or spin–orbit coupling, but for the values that name the coupling", "program": "dft", "known_error": "In our tests on 44 magnetic insulators of 3d metals, HSE06 missed the measured gap, mostly an edge of absorption, by 0.7 eV on average, and was usually too wide."}, "notes": ["HSE06's band edges were sought on its k-mesh, at points where the ground state's bands lie at or near their edges, and where its own levels pointed to a narrower gap. So a place that symmetry doesn't fix is usually taken from those bands, and is only rough.", "That is with the moments along c, and is only an estimate, since a magnet's band edges may be other states in the two methods.", "Coordinates of k are in the reciprocal axes of the conventional cell.", "The remaining notes are on the crystal's structure and ground state.", "r²SCAN+U can choose the wrong magnetic order, or give one to a crystal that really has none."], "caution": "The crystal's structure or ground state is in some doubt; see the notes after the results.", "structure": {"cell": {"a": 5.119, "b": 10.457, "c": 8.46, "beta": 102.77}, "sites": [["Bi", "4e", 0.0403, 0.0971, 0.1582], ["Zn", "4e", 0.4836, 0.1324, 0.8537], ["Fe", "4e", 0.1007, 0.6173, 0.9236], ["O", "4e", 0.1148, 0.5543, 0.1379], ["O", "4e", 0.2067, 0.2212, 0.6956], ["O", "4e", 0.2212, 0.0504, 0.9624], ["O", "4e", 0.2678, 0.7174, 0.4707], ["O", "4e", 0.3092, 0.5427, 0.782]], "relaxed_in": "r²SCAN+U (U = 2.5 eV on Fe)", "starting_structure": "a calculated one from the Materials Project"}, "values": {"band_gap_eV": 1.6, "gap_type": "indirect", "valence_top_at": "near k = (0.3, 0.15, −0.41)", "conduction_bottom_at": "Γ", "least_direct_gap_eV": 1.76, "least_direct_gap_at": "Γ", "band_gap_with_spin_orbit_eV": 1.63, "sizes_of_the_largest_moments_within_atomic_spheres_μB": {"Fe": 3.91, "O": 0.18}}, "ground_state": {"method": "r²SCAN+U", "program": "dft", "energy_above_hull_meV_per_atom": 97, "band_gap_eV": 0.63, "band_gap_with_spin_orbit_eV": 0.66, "magnetic_order": "antiferromagnetic"}, "notes_on_the_results": {"notes": ["The gap with spin–orbit coupling is HSE06's, plus the 0.03 eV that the coupling adds to the gap in r²SCAN+U on this structure.", "The coupling changes the ground state's gap by at most a third, and on average narrows its direct gaps by under a third of the least one, so the bands are taken not to be inverted by it.", "The remaining notes are on the crystal's structure and ground state.", "The ground state's band edges weren't searched for again with spin–orbit coupling, so its gap with that may be too wide."]}, "run_times": {"this_property": ["HSE06 single point with band energies (32 atoms, 20 k-points, bands at 7 k-points, spin-polarised): 2.6 min on 16 vCPUs (Intel Xeon)."]}}